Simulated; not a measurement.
{"formula": "Fe3Rh4Ir2", "space_group": "C2/m", "property": "plasma frequency and Fermi velocity", "method": {"name": "r²SCAN", "program": "The DFT code and BoltzTraP2 26.3.1", "known_error": "In our tests on 28 metals, its plasma frequencies missed the measured ones by 13% in the median and were mostly too high, most of all in the magnets Fe and FeSn, at 1.7 and 2.6 times the measured."}, "notes": ["BoltzTraP2 interpolated the bands from 1862 irreducible k-points. The sums over the Fermi surface are at 300 K, without spin–orbit coupling. The plasma frequency is Drude's, unscreened. All electrons are taken to have one mean free path λ, which isn't calculated. Correlations that make electrons heavier are left out.", "These are the figures of the magnetic order that is given, and can change much with that order.", "The remaining notes are on the crystal's structure and ground state.", "r²SCAN puts the magnetic metals Cr, Fe and Co too low in energy beside many of their compounds, so one that has been made can seem unstable, most of all where that element is among its competing phases.", "r²SCAN can give a metal moments that are too large, or that the real one lacks, and can choose the wrong order."], "structure": {"cell": {"a": 13.671, "b": 2.705, "c": 7.831, "beta": 123.39}, "sites": [["Fe", "2a", 0, 0, 0], ["Fe", "4i", 0.1131, 0, 0.6694], ["Rh", "4i", 0.2235, 0, 0.3338], ["Rh", "4i", 0.446, 0, 0.6602], ["Ir", "4i", 0.3358, 0, 0.0039]], "relaxed_in": "r²SCAN", "starting_structure": "a calculated one from the Alexandria database"}, "values": {"plasma_frequency_eV": 3.65, "rms_fermi_velocity_1e5_m_per_s": 2.73, "resistivity_times_mean_free_path_1e-16_ohm_m2": 11.8, "lowest_plasma_frequency_eV": 1.84, "highest_plasma_frequency_eV": 5.49, "resistivity_times_mean_free_path_along_best_axis_1e-16_ohm_m2": 5.92, "resistivity_times_mean_free_path_along_worst_axis_1e-16_ohm_m2": 30.7}, "ground_state": {"method": "r²SCAN", "program": "dft", "energy_above_hull_meV_per_atom": 84, "magnetic_order": "antiferromagnetic"}, "notes_on_the_results": {"notes": ["The plasma frequency is 5.49 eV along b, 2.52 at 7° from a and 1.84 at 7° from the normal to the ab plane, with a root mean square of 3.65. On their own k-mesh, these sums have 0.92 states per eV and atom at the Fermi level.", "The resistivity times λ is 5.92 × 10⁻¹⁶ Ω m² along b, 19.2 at 9° from a and 30.7 at 9° from the normal to the ab plane, with a harmonic mean of 11.8."]}, "run_times": {"this_property": ["r²SCAN single point with band energies, 18 runs (18 atoms, 432 k-points, spin-polarised): from 40 s (bands at 160 k-points) to 3.3 min (bands at 266 k-points) on 16 vCPUs, summing to 23 min.", "BoltzTraP2, band interpolation and Boltzmann transport, 4 runs (18 atoms): from 8 s (42 bands, 91 irreducible k-points) to 42 s (44 bands, 1,862 irreducible k-points) on 4 vCPUs, summing to 80 s.", "Together these used 6.3 vCPU-hours."]}}